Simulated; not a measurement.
{"material": "amorphous Si₀.₉Ca₀.₁O₁.₉ on 4H-SiC", "family": "amorphous insulators on GaN and silicon carbide", "design": {"channel": "4H-SiC", "host": "Si", "guest": "Ca", "share": 0.1, "nitrogen": 0}, "what": "one periodic stack of amorphous Si₀.₉Ca₀.₁O₁.₉ and 4H-SiC(0001), with two interfaces", "formula": "Ca4C120H24O84Si154", "method": "Quenched from the melt with the learned potential PET-MAD, and partly relaxed in r²SCAN with the channel's inner planes held. The barriers use this stack's line-up, HSE06 edges for the channel, and dielectric-dependent PBE0 edges for the vibrating glass. The channel is two mirrored halves, whose backs are capped with hydrogen and face each other across a gap.", "check_against_measurements": {"summary": "Barriers for holes were compared with 18 photoemission values from three groups, mostly of simple oxides on GaN. A change of insulator within one group's values was 0.63 eV off, against 1.03 eV for predicting no change, but among the metal oxides alone it was hardly better than predicting no change. Barriers for electrons failed the same check (1.6 eV off, no better than no change), and oxynitrides, the interface's own dipole and the other properties are unchecked.", "properties": {"barrier for holes": {"bar": "missed, with an error in a change of 0.63 eV, where 0.5 was allowed and predicting no change gives 1.03", "least_change_taken_as_resolved": "0.65 eV"}}, "failed": {"barrier for electrons": "an error in a change of 1.63 eV, against a bar of 0.50 and 1.60 for predicting no change"}}, "known_limit": "Against 12 measured cases on GaN and SiC, ten of this method's conduction edges were within about 0.8 eV, as often high as low. MgO's was about 3 eV too low, and that of an oxide of Al and Ti 1.5 eV too high. So a change in the barrier for electrons between insulators was no better than predicting none.", "caveats": ["By our own rule, a cell is partly crystallised if its cations' strongest Bragg peak is over half a perfect crystal's. Glassy ones have 0.15 to 0.4 of it, and some lie between.", "The hybrid's gaps of these glasses can miss those of real films by about 2 eV either way. Silica's is 9.9 eV against a measured 8.9 (Afanas'ev and Stesmans, 2000), and MgO's barriers on GaN are 2.3 eV for holes and 0.1 for electrons, against a measured 1.2 and 2.8 (Supardan and colleagues, 2019)."], "against_photoemission": "This very pair wasn't compared. In the check's SiO₂ on 4H-SiC, the insulator's conduction edge over the channel's valence edge is 0.13 eV above one group's measured value, and the barrier for holes is 0.88 eV above one group's measured value. This design may miss by another amount.", "quench_ps": 13.8, "partly_crystallised": false, "strongest_bragg_peak_of_the_cations": 0.222, "barriers_ev": {"electrons": 2.866, "holes": 2.659}, "r2scan_gap_at_one_k_point_ev": 2.23, "largest_force_left_ev_angstrom": 0.039, "structure_from_learned_potential": {"lattice_angstrom": [[9.228, 5.328, 0.0], [-9.228, 5.328, 0.0], [0.0, 0.0, 46.987]], "sites_fractional": [["Si", 0.9993, 0.5035, 0.584], ["Si", 0.1644, 0.8326, 0.5828], ["Si", 0.0024, 0.0017, 0.5844], ["Si", 0.1704, 0.3363, 0.5833], ["Si", 0.3326, 0.6629, 0.5836], ["Si", 0.3342, 0.1661, 0.5835], ["Si", 0.4989, 0.5, 0.5822], ["Si", 0.6657, 0.8347, 0.5844], ["Si", 0.4985, 0.9991, 0.5823], ["Si", 0.6623, 0.3295, 0.5839], ["Si", 0.832, 0.6672, 0.5815], ["Si", 0.8345, 0.173, 0.5853], ["C", 0.1674, 0.6668, 0.5701], ["C", 0.3312, 0.9988, 0.5696], ["C", 0.1679, 0.1677, 0.5707], ["C", 0.3336, 0.5002, 0.5684], ["C", 0.4986, 0.8321, 0.5706], ["C", 0.4995, 0.3331, 0.5697], ["C", 0.6658, 0.6685, 0.5701], ["C", 0.8343, 0.0034, 0.5719], ["C", 0.6673, 0.1665, 0.5699], ["C", 0.83, 0.4969, 0.5701], ["C", 0.9995, 0.8354, 0.5692], ["C", 0.0017, 0.3365, 0.5713], ["Si", 0.1669, 0.6665, 0.5298], ["Si", 0.3326, 0.9996, 0.5295], ["Si", 0.1671, 0.1668, 0.53], ["Si", 0.3331, 0.4999, 0.5291], ["Si", 0.4996, 0.8329, 0.5299], ["Si", 0.4999, 0.3332, 0.5296], ["Si", 0.6664, 0.6672, 0.5297], ["Si", 0.8334, 0.0008, 0.5305], ["Si", 0.6673, 0.1669, 0.5298], ["Si", 0.8324, 0.4987, 0.5298], ["Si", 0.0001, 0.8342, 0.5294], ["Si", 0.0002, 0.3341, 0.5302], ["C", 0.1667, 0.5, 0.5164], ["C", 0.3333, 0.8333, 0.5164], ["C", 0.1667, 1.0, 0.5164], ["C", 0.3333, 0.3333, 0.5164], ["C", 0.5, 0.6667, 0.5164], ["C", 0.5, 0.1667, 0.5164], ["C", 0.6667, 0.5, 0.5164], ["C", 0.8333, 0.8333, 0.5164], ["C", 0.6667, 1.0, 0.5164], ["C", 0.8333, 0.3333, 0.5164], ["C", 0.0, 0.6667, 0.5164], ["C", 0.0, 0.1667, 0.5164], ["Si", 0.1667, 0.5, 0.4761], ["Si", 0.3333, 0.8333, 0.4761], ["Si", 0.1667, 1.0, 0.4761], ["Si", 0.3333, 0.3333, 0.4761], ["Si", 0.5, 0.6667, 0.4761], ["Si", 0.5, 0.1667, 0.4761], ["Si", 0.6667, 0.5, 0.4761], ["Si", 0.8333, 0.8333, 0.4761], ["Si", 0.6667, 1.0, 0.4761], ["Si", 0.8333, 0.3333, 0.4761], ["Si", 0.0, 0.6667, 0.4761], ["Si", 0.0, 0.1667, 0.4761], ["C", 0.1667, 0.6667, 0.4626], ["C", 0.3333, 0.0, 0.4626], ["C", 0.1667, 0.1667, 0.4626], ["C", 0.3333, 0.5, 0.4626], ["C", 0.5, 0.8333, 0.4626], ["C", 0.5, 0.3333, 0.4626], ["C", 0.6667, 0.6667, 0.4626], ["C", 0.8333, 0.0, 0.4626], ["C", 0.6667, 0.1667, 0.4626], ["C", 0.8333, 0.5, 0.4626], ["C", 0.0, 0.8333, 0.4626], ["C", 0.0, 0.3333, 0.4626], ["Si", 0.1667, 0.6667, 0.4225], ["Si", 0.3333, 0.0, 0.4225], ["Si", 0.1667, 0.1667, 0.4225], ["Si", 0.3333, 0.5, 0.4225], ["Si", 0.5, 0.8333, 0.4225], ["Si", 0.5, 0.3333, 0.4225], ["Si", 0.6667, 0.6667, 0.4225], ["Si", 0.8333, 0.0, 0.4225], ["Si", 0.6667, 0.1667, 0.4225], ["Si", 0.8333, 0.5, 0.4225], ["Si", 0.0, 0.8333, 0.4225], ["Si", 0.0, 0.3333, 0.4225], ["C", 1.0, 0.5, 0.4092], ["C", 0.1667, 0.8333, 0.4092], ["C", 0.0, 0.0, 0.4092], ["C", 0.1667, 0.3333, 0.4092], ["C", 0.3333, 0.6667, 0.4092], ["C", 0.3333, 0.1667, 0.4092], ["C", 0.5, 0.5, 0.4092], ["C", 0.6667, 0.8333, 0.4092], ["C", 0.5, 1.0, 0.4092], ["C", 0.6667, 0.3333, 0.4092], ["C", 0.8333, 0.6667, 0.4092], ["C", 0.8333, 0.1667, 0.4092], ["Si", 1.0, 0.5, 0.3689], ["Si", 0.1667, 0.8333, 0.3689], ["Si", 0.0, 0.0, 0.3689], ["Si", 0.1667, 0.3333, 0.3689], ["Si", 0.3333, 0.6667, 0.3689], ["Si", 0.3333, 0.1667, 0.3689], ["Si", 0.5, 0.5, 0.3689], ["Si", 0.6667, 0.8333, 0.3689], ["Si", 0.5, 1.0, 0.3689], ["Si", 0.6667, 0.3333, 0.3689], ["Si", 0.8333, 0.6667, 0.3689], ["Si", 0.8333, 0.1667, 0.3689], ["C", 0.1667, 0.6667, 0.3555], ["C", 0.3333, 0.0, 0.3555], ["C", 0.1667, 0.1667, 0.3555], ["C", 0.3333, 0.5, 0.3555], ["C", 0.5, 0.8333, 0.3555], ["C", 0.5, 0.3333, 0.3555], ["C", 0.6667, 0.6667, 0.3555], ["C", 0.8333, 0.0, 0.3555], ["C", 0.6667, 0.1667, 0.3555], ["C", 0.8333, 0.5, 0.3555], ["C", 0.0, 0.8333, 0.3555], ["C", 0.0, 0.3333, 0.3555], ["H", 0.1667, 0.6667, 0.3327], ["H", 0.3333, 0.0, 0.3327], ["H", 0.1667, 0.1667, 0.3327], ["H", 0.3333, 0.5, 0.3327], ["H", 0.5, 0.8333, 0.3327], ["H", 0.5, 0.3333, 0.3327], ["H", 0.6667, 0.6667, 0.3327], ["H", 0.8333, 0.0, 0.3327], ["H", 0.6667, 0.1667, 0.3327], ["H", 0.8333, 0.5, 0.3327], ["H", 0.0, 0.8333, 0.3327], ["H", 0.0, 0.3333, 0.3327], ["Si", 0.9913, 0.4927, 0.0006], ["Si", 0.1699, 0.8442, 0.9995], ["Si", 0.0002, 0.0038, 0.0001], ["Si", 0.1639, 0.3321, 0.9994], ["Si", 0.3336, 0.6704, 0.9997], ["Si", 0.3379, 0.1715, 0.0001], ["Si", 0.5017, 0.5082, 0.9988], ["Si", 0.6677, 0.8367, 0.0009], ["Si", 0.5024, 0.0059, 0.0008], ["Si", 0.6665, 0.3368, 0.0024], ["Si", 0.84, 0.6678, 0.0009], ["Si", 0.8331, 0.1672, 0.0006], ["C", 0.1633, 0.6683, 0.0107], ["C", 0.336, 0.0045, 0.0141], ["C", 0.1692, 0.1687, 0.0129], ["C", 0.3315, 0.5013, 0.0123], ["C", 0.4998, 0.8366, 0.0136], ["C", 0.5001, 0.3405, 0.0135], ["C", 0.6706, 0.6697, 0.0128], ["C", 0.8333, 0.0016, 0.0138], ["C", 0.6693, 0.1697, 0.0142], ["C", 0.8327, 0.5007, 0.0151], ["C", 0.002, 0.8385, 0.0133], ["C", 0.9999, 0.3329, 0.0138], ["Si", 0.1661, 0.6671, 0.0528], ["Si", 0.3336, 0.0007, 0.0539], ["Si", 0.1674, 0.1671, 0.0534], ["Si", 0.3328, 0.4997, 0.0532], ["Si", 0.4999, 0.8341, 0.0537], ["Si", 0.4996, 0.3351, 0.0537], ["Si", 0.6673, 0.6668, 0.0534], ["Si", 0.8331, 0.0001, 0.0538], ["Si", 0.6674, 0.1669, 0.0541], ["Si", 0.8331, 0.5, 0.0545], ["Si", 0.0005, 0.8347, 0.0536], ["Si", 1.0, 0.3332, 0.0538], ["C", 0.1667, 0.5, 0.0669], ["C", 0.3333, 0.8333, 0.0669], ["C", 0.1667, 1.0, 0.0669], ["C", 0.3333, 0.3333, 0.0669], ["C", 0.5, 0.6667, 0.0669], ["C", 0.5, 0.1667, 0.0669], ["C", 0.6667, 0.5, 0.0669], ["C", 0.8333, 0.8333, 0.0669], ["C", 0.6667, 1.0, 0.0669], ["C", 0.8333, 0.3333, 0.0669], ["C", 0.0, 0.6667, 0.0669], ["C", 0.0, 0.1667, 0.0669], ["Si", 0.1667, 0.5, 0.1072], ["Si", 0.3333, 0.8333, 0.1072], ["Si", 0.1667, 1.0, 0.1072], ["Si", 0.3333, 0.3333, 0.1072], ["Si", 0.5, 0.6667, 0.1072], ["Si", 0.5, 0.1667, 0.1072], ["Si", 0.6667, 0.5, 0.1072], ["Si", 0.8333, 0.8333, 0.1072], ["Si", 0.6667, 1.0, 0.1072], ["Si", 0.8333, 0.3333, 0.1072], ["Si", 0.0, 0.6667, 0.1072], ["Si", 0.0, 0.1667, 0.1072], ["C", 0.1667, 0.6667, 0.1206], ["C", 0.3333, 0.0, 0.1206], ["C", 0.1667, 0.1667, 0.1206], ["C", 0.3333, 0.5, 0.1206], ["C", 0.5, 0.8333, 0.1206], ["C", 0.5, 0.3333, 0.1206], ["C", 0.6667, 0.6667, 0.1206], ["C", 0.8333, 0.0, 0.1206], ["C", 0.6667, 0.1667, 0.1206], ["C", 0.8333, 0.5, 0.1206], ["C", 0.0, 0.8333, 0.1206], ["C", 0.0, 0.3333, 0.1206], ["Si", 0.1667, 0.6667, 0.1608], ["Si", 0.3333, 0.0, 0.1608], ["Si", 0.1667, 0.1667, 0.1608], ["Si", 0.3333, 0.5, 0.1608], ["Si", 0.5, 0.8333, 0.1608], ["Si", 0.5, 0.3333, 0.1608], ["Si", 0.6667, 0.6667, 0.1608], ["Si", 0.8333, 0.0, 0.1608], ["Si", 0.6667, 0.1667, 0.1608], ["Si", 0.8333, 0.5, 0.1608], ["Si", 0.0, 0.8333, 0.1608], ["Si", 0.0, 0.3333, 0.1608], ["C", 1.0, 0.5, 0.174], ["C", 0.1667, 0.8333, 0.174], ["C", 0.0, 0.0, 0.174], ["C", 0.1667, 0.3333, 0.174], ["C", 0.3333, 0.6667, 0.174], ["C", 0.3333, 0.1667, 0.174], ["C", 0.5, 0.5, 0.174], ["C", 0.6667, 0.8333, 0.174], ["C", 0.5, 1.0, 0.174], ["C", 0.6667, 0.3333, 0.174], ["C", 0.8333, 0.6667, 0.174], ["C", 0.8333, 0.1667, 0.174], ["Si", 1.0, 0.5, 0.2143], ["Si", 0.1667, 0.8333, 0.2143], ["Si", 0.0, 0.0, 0.2143], ["Si", 0.1667, 0.3333, 0.2143], ["Si", 0.3333, 0.6667, 0.2143], ["Si", 0.3333, 0.1667, 0.2143], ["Si", 0.5, 0.5, 0.2143], ["Si", 0.6667, 0.8333, 0.2143], ["Si", 0.5, 1.0, 0.2143], ["Si", 0.6667, 0.3333, 0.2143], ["Si", 0.8333, 0.6667, 0.2143], ["Si", 0.8333, 0.1667, 0.2143], ["C", 0.1667, 0.6667, 0.2278], ["C", 0.3333, 0.0, 0.2278], ["C", 0.1667, 0.1667, 0.2278], ["C", 0.3333, 0.5, 0.2278], ["C", 0.5, 0.8333, 0.2278], ["C", 0.5, 0.3333, 0.2278], ["C", 0.6667, 0.6667, 0.2278], ["C", 0.8333, 0.0, 0.2278], ["C", 0.6667, 0.1667, 0.2278], ["C", 0.8333, 0.5, 0.2278], ["C", 0.0, 0.8333, 0.2278], ["C", 0.0, 0.3333, 0.2278], ["H", 0.1667, 0.6667, 0.2505], ["H", 0.3333, 0.0, 0.2505], ["H", 0.1667, 0.1667, 0.2505], ["H", 0.3333, 0.5, 0.2505], ["H", 0.5, 0.8333, 0.2505], ["H", 0.5, 0.3333, 0.2505], ["H", 0.6667, 0.6667, 0.2505], ["H", 0.8333, 0.0, 0.2505], ["H", 0.6667, 0.1667, 0.2505], ["H", 0.8333, 0.5, 0.2505], ["H", 0.0, 0.8333, 0.2505], ["H", 0.0, 0.3333, 0.2505], ["O", 0.1393, 0.8128, 0.6175], ["Si", 0.9961, 0.0193, 0.6529], ["O", 0.2951, 0.1387, 0.8845], ["O", 0.1851, 0.8634, 0.8624], ["O", 0.9276, 0.5248, 0.7805], ["O", 0.0265, 0.3544, 0.775], ["O", 0.482, 0.8738, 0.8272], ["O", 0.6347, 0.3002, 0.6188], ["O", 0.3329, 0.622, 0.7074], ["O", 0.6719, 0.1531, 0.829], ["O", 0.9871, 0.1635, 0.6606], ["O", 0.9667, 0.1554, 0.9175], ["O", 0.6594, 0.9933, 0.7633], ["Si", 0.9923, 0.1623, 0.9508], ["O", 0.4644, 0.615, 0.8285], ["Si", 0.0262, 0.8184, 0.8488], ["O", 0.837, 0.4342, 0.8306], ["O", 0.8422, 0.2011, 0.6198], ["Si", 0.4186, 0.4772, 0.8497], ["O", 0.3518, 0.4849, 0.6646], ["O", 0.5091, 0.7242, 0.9181], ["Si", 0.1543, 0.8345, 0.9323], ["O", 0.1158, 0.5421, 0.8238], ["O", 0.4947, 0.0124, 0.6169], ["Si", 0.976, 0.4475, 0.756], ["Si", 0.3548, 0.1003, 0.784], ["Si", 0.6844, 0.8682, 0.6526], ["O", 0.688, 0.8366, 0.8045], ["O", 0.6583, 0.8337, 0.6188], ["O", 0.9656, 0.2782, 0.8433], ["O", 0.1212, 0.0167, 0.6716], ["Si", 0.1289, 0.4007, 0.8321], ["Si", 0.5071, 0.9587, 0.7479], ["O", 0.063, 0.0063, 0.7265], ["Ca", 0.6166, 0.4446, 0.7942], ["O", 0.546, 0.5668, 0.7091], ["O", 0.3063, 0.5134, 0.7606], ["Si", 0.1608, 0.9841, 0.7031], ["O", 0.7461, 0.7394, 0.9056], ["Si", 0.6882, 0.6436, 0.7304], ["O", 0.3666, 0.1792, 0.9653], ["Si", 0.5005, 0.0309, 0.8335], ["O", 0.8458, 0.1603, 0.9653], ["Si", 0.3048, 0.9946, 0.8815], ["O", 0.3853, 0.0544, 0.8161], ["O", 0.3319, 0.09, 0.7092], ["Si", 0.5122, 0.1817, 0.9529], ["Si", 0.9265, 0.5713, 0.9465], ["O", 0.4997, 0.5392, 0.8812], ["Si", 0.9493, 0.6892, 0.6961], ["O", 0.2042, 0.3519, 0.8081], ["Si", 0.8764, 0.7054, 0.9023], ["O", 0.3591, 0.6807, 0.965], ["O", 0.996, 0.0235, 0.9655], ["Si", 0.4921, 0.1515, 0.6311], ["O", 0.4852, 0.1248, 0.6644], ["O", 0.007, 0.7213, 0.8202], ["O", 0.767, 0.2792, 0.8782], ["O", 0.118, 0.577, 0.7407], ["Ca", 0.0892, 0.1428, 0.876], ["O", 0.9455, 0.4576, 0.9665], ["O", 0.4189, 0.2673, 0.7818], ["O", 0.3528, 0.1597, 0.6183], ["Si", 0.4918, 0.1256, 0.6988], ["Si", 0.5713, 0.7894, 0.83], ["O", 0.1946, 0.354, 0.618], ["Si", 0.4498, 0.6051, 0.6886], ["O", 0.9698, 0.6892, 0.6622], ["O", 0.6817, 0.7764, 0.7474], ["O", 0.853, 0.3261, 0.7356], ["O", 0.6274, 0.8146, 0.8641], ["O", 0.3337, 0.6374, 0.6184], ["Si", 0.9785, 0.5615, 0.8134], ["O", 0.1345, 0.3064, 0.9647], ["O", 0.5046, 0.5427, 0.9638], ["Si", 0.845, 0.1779, 0.6542], ["O", 0.0922, 0.6618, 0.9344], ["Si", 0.811, 0.2837, 0.8458], ["O", 0.8291, 0.7223, 0.709], ["O", 0.8958, 0.5254, 0.7044], ["O", 0.4832, 0.4995, 0.6169], ["O", 0.178, 0.008, 0.7778], ["Si", 0.8003, 0.3531, 0.7046], ["Ca", 0.5515, 0.3072, 0.8803], ["O", 0.6515, 0.3242, 0.9678], ["O", 0.1811, 0.8819, 0.9656], ["O", 0.5256, 0.0082, 0.7144], ["O", 0.2419, 0.4126, 0.8579], ["O", 0.7004, 0.0237, 0.6603], ["Si", 0.0761, 0.0522, 0.7594], ["O", 0.0182, 0.0107, 0.6189], ["Si", 0.5051, 0.6896, 0.9517], ["O", 0.9143, 0.9912, 0.7727], ["Si", 0.9897, 0.6738, 0.6297], ["O", 0.0006, 0.9516, 0.8489], ["O", 0.6266, 0.2851, 0.7064], ["O", 0.9065, 0.6874, 0.8698], ["Si", 0.1824, 0.3624, 0.7741], ["O", 0.8465, 0.6694, 0.616], ["O", 0.6497, 0.8266, 0.9659], ["O", 0.4846, 0.3811, 0.8399], ["Si", 0.3398, 0.495, 0.6308], ["O", 0.8698, 0.6586, 0.967], ["O", 0.1618, 0.2261, 0.7571], ["Si", 0.7379, 0.8996, 0.7714], ["O", 0.0173, 0.8413, 0.9177], ["O", 0.4419, 0.0454, 0.7639], ["Ca", 0.732, 0.1388, 0.9148], ["O", 0.5108, 0.0356, 0.9662], ["O", 0.5533, 0.1959, 0.9206], ["Si", 0.5962, 0.7066, 0.8911], ["O", 0.4662, 0.0423, 0.8676], ["O", 0.8419, 0.2929, 0.6763], ["O", 0.8386, 0.8809, 0.6605], ["O", 0.5532, 0.7511, 0.6711], ["O", 0.8279, 0.5479, 0.9183], ["O", 0.3918, 0.7877, 0.7521], ["O", 0.6922, 0.5391, 0.7533], ["Si", 0.2892, 0.6277, 0.7398], ["O", 0.111, 0.813, 0.7062], ["O", 0.9945, 0.5294, 0.6187], ["O", 0.2969, 0.9238, 0.9134]]}, "structure_after_r2scan": {"lattice_angstrom": [[9.228, 5.328, 0.0], [-9.228, 5.328, 0.0], [0.0, 0.0, 46.987]], "sites_fractional": [["Si", 0.9986, 0.5014, 0.5836], ["Si", 0.1636, 0.8306, 0.5827], ["Si", 0.0019, 1.0, 0.5841], ["Si", 0.1694, 0.3343, 0.583], ["Si", 0.3321, 0.6613, 0.5834], ["Si", 0.3339, 0.1645, 0.5834], ["Si", 0.4984, 0.4983, 0.582], ["Si", 0.6655, 0.8328, 0.5841], ["Si", 0.4982, 0.9977, 0.5822], ["Si", 0.662, 0.328, 0.5837], ["Si", 0.8317, 0.6656, 0.5815], ["Si", 0.8339, 0.1704, 0.585], ["C", 0.1672, 0.6653, 0.57], ["C", 0.3305, 0.997, 0.5696], ["C", 0.1674, 0.1661, 0.5706], ["C", 0.3331, 0.4987, 0.5683], ["C", 0.4984, 0.8308, 0.5706], ["C", 0.4991, 0.332, 0.5697], ["C", 0.6656, 0.6668, 0.5701], ["C", 0.8339, 0.0015, 0.5717], ["C", 0.6672, 0.1651, 0.5698], ["C", 0.8294, 0.4955, 0.5699], ["C", 0.9991, 0.8341, 0.5691], ["C", 0.0008, 0.3345, 0.5712], ["Si", 0.167, 0.6662, 0.5298], ["Si", 0.3323, 0.9991, 0.5296], ["Si", 0.1671, 0.1665, 0.53], ["Si", 0.333, 0.4997, 0.5291], ["Si", 0.4995, 0.8326, 0.53], ["Si", 0.4998, 0.333, 0.5297], ["Si", 0.6664, 0.6668, 0.5297], ["Si", 0.8334, 0.0004, 0.5305], ["Si", 0.6673, 0.1666, 0.5299], ["Si", 0.8321, 0.4983, 0.5298], ["Si", 0.0001, 0.834, 0.5295], ["Si", 0.0001, 0.3338, 0.5302], ["C", 0.1667, 0.5, 0.5164], ["C", 0.3333, 0.8333, 0.5164], ["C", 0.1667, 1.0, 0.5164], ["C", 0.3333, 0.3333, 0.5164], ["C", 0.5, 0.6667, 0.5164], ["C", 0.5, 0.1667, 0.5164], ["C", 0.6667, 0.5, 0.5164], ["C", 0.8333, 0.8333, 0.5164], ["C", 0.6667, 1.0, 0.5164], ["C", 0.8333, 0.3333, 0.5164], ["C", 0.0, 0.6667, 0.5164], ["C", 0.0, 0.1667, 0.5164], ["Si", 0.1667, 0.5, 0.4761], ["Si", 0.3333, 0.8333, 0.4761], ["Si", 0.1667, 1.0, 0.4761], ["Si", 0.3333, 0.3333, 0.4761], ["Si", 0.5, 0.6667, 0.4761], ["Si", 0.5, 0.1667, 0.4761], ["Si", 0.6667, 0.5, 0.4761], ["Si", 0.8333, 0.8333, 0.4761], ["Si", 0.6667, 1.0, 0.4761], ["Si", 0.8333, 0.3333, 0.4761], ["Si", 0.0, 0.6667, 0.4761], ["Si", 0.0, 0.1667, 0.4761], ["C", 0.1667, 0.6667, 0.4626], ["C", 0.3333, 0.0, 0.4626], ["C", 0.1667, 0.1667, 0.4626], ["C", 0.3333, 0.5, 0.4626], ["C", 0.5, 0.8333, 0.4626], ["C", 0.5, 0.3333, 0.4626], ["C", 0.6667, 0.6667, 0.4626], ["C", 0.8333, 0.0, 0.4626], ["C", 0.6667, 0.1667, 0.4626], ["C", 0.8333, 0.5, 0.4626], ["C", 0.0, 0.8333, 0.4626], ["C", 0.0, 0.3333, 0.4626], ["Si", 0.1667, 0.6667, 0.4225], ["Si", 0.3333, 0.0, 0.4225], ["Si", 0.1667, 0.1667, 0.4225], ["Si", 0.3333, 0.5, 0.4225], ["Si", 0.5, 0.8333, 0.4225], ["Si", 0.5, 0.3333, 0.4225], ["Si", 0.6667, 0.6667, 0.4225], ["Si", 0.8333, 0.0, 0.4225], ["Si", 0.6667, 0.1667, 0.4225], ["Si", 0.8333, 0.5, 0.4225], ["Si", 0.0, 0.8333, 0.4225], ["Si", 0.0, 0.3333, 0.4225], ["C", 1.0, 0.5, 0.4092], ["C", 0.1667, 0.8333, 0.4092], ["C", 0.0, 0.0, 0.4092], ["C", 0.1667, 0.3333, 0.4092], ["C", 0.3333, 0.6667, 0.4092], ["C", 0.3333, 0.1667, 0.4092], ["C", 0.5, 0.5, 0.4092], ["C", 0.6667, 0.8333, 0.4092], ["C", 0.5, 1.0, 0.4092], ["C", 0.6667, 0.3333, 0.4092], ["C", 0.8333, 0.6667, 0.4092], ["C", 0.8333, 0.1667, 0.4092], ["Si", 1.0, 0.5, 0.3689], ["Si", 0.1667, 0.8333, 0.3689], ["Si", 0.0, 0.0, 0.3689], ["Si", 0.1667, 0.3333, 0.3689], ["Si", 0.3333, 0.6667, 0.3689], ["Si", 0.3333, 0.1667, 0.3689], ["Si", 0.5, 0.5, 0.3689], ["Si", 0.6667, 0.8333, 0.3689], ["Si", 0.5, 1.0, 0.3689], ["Si", 0.6667, 0.3333, 0.3689], ["Si", 0.8333, 0.6667, 0.3689], ["Si", 0.8333, 0.1667, 0.3689], ["C", 0.1667, 0.6667, 0.3555], ["C", 0.3333, 0.0, 0.3555], ["C", 0.1667, 0.1667, 0.3555], ["C", 0.3333, 0.5, 0.3555], ["C", 0.5, 0.8333, 0.3555], ["C", 0.5, 0.3333, 0.3555], ["C", 0.6667, 0.6667, 0.3555], ["C", 0.8333, 0.0, 0.3555], ["C", 0.6667, 0.1667, 0.3555], ["C", 0.8333, 0.5, 0.3555], ["C", 0.0, 0.8333, 0.3555], ["C", 0.0, 0.3333, 0.3555], ["H", 0.1667, 0.6667, 0.3327], ["H", 0.3333, 0.0, 0.3327], ["H", 0.1667, 0.1667, 0.3327], ["H", 0.3333, 0.5, 0.3327], ["H", 0.5, 0.8333, 0.3327], ["H", 0.5, 0.3333, 0.3327], ["H", 0.6667, 0.6667, 0.3327], ["H", 0.8333, 0.0, 0.3327], ["H", 0.6667, 0.1667, 0.3327], ["H", 0.8333, 0.5, 0.3327], ["H", 0.0, 0.8333, 0.3327], ["H", 0.0, 0.3333, 0.3327], ["Si", 0.9914, 0.4915, 0.0005], ["Si", 0.1694, 0.8421, 0.9992], ["Si", 0.0001, 0.0022, 0.9999], ["Si", 0.164, 0.331, 0.9994], ["Si", 0.3336, 0.6688, 0.9994], ["Si", 0.337, 0.1697, 0.9999], ["Si", 0.5013, 0.506, 0.9987], ["Si", 0.667, 0.8348, 0.0004], ["Si", 0.5019, 0.0044, 0.0006], ["Si", 0.6662, 0.3351, 0.0019], ["Si", 0.8395, 0.6663, 0.0007], ["Si", 0.8334, 0.1661, 0.0004], ["C", 0.1635, 0.667, 0.0106], ["C", 0.3352, 0.0027, 0.0139], ["C", 0.1691, 0.1675, 0.0129], ["C", 0.3314, 0.5, 0.0123], ["C", 0.4997, 0.8356, 0.0133], ["C", 0.4998, 0.3388, 0.0133], ["C", 0.6706, 0.6684, 0.0126], ["C", 0.8326, 0.9998, 0.0135], ["C", 0.6693, 0.1685, 0.0139], ["C", 0.8321, 0.4992, 0.0149], ["C", 0.0016, 0.8369, 0.0131], ["C", 1.0, 0.332, 0.0138], ["Si", 0.1661, 0.6668, 0.0527], ["Si", 0.3334, 0.0004, 0.0537], ["Si", 0.1675, 0.1668, 0.0533], ["Si", 0.3326, 0.4993, 0.0531], ["Si", 0.4999, 0.834, 0.0535], ["Si", 0.4996, 0.3349, 0.0535], ["Si", 0.6675, 0.6666, 0.0533], ["Si", 0.8328, 0.9995, 0.0536], ["Si", 0.6675, 0.1667, 0.0539], ["Si", 0.8327, 0.4995, 0.0543], ["Si", 0.0004, 0.8344, 0.0534], ["Si", 0.9999, 0.333, 0.0537], ["C", 0.1667, 0.5, 0.0669], ["C", 0.3333, 0.8333, 0.0669], ["C", 0.1667, 1.0, 0.0669], ["C", 0.3333, 0.3333, 0.0669], ["C", 0.5, 0.6667, 0.0669], ["C", 0.5, 0.1667, 0.0669], ["C", 0.6667, 0.5, 0.0669], ["C", 0.8333, 0.8333, 0.0669], ["C", 0.6667, 1.0, 0.0669], ["C", 0.8333, 0.3333, 0.0669], ["C", 0.0, 0.6667, 0.0669], ["C", 0.0, 0.1667, 0.0669], ["Si", 0.1667, 0.5, 0.1072], ["Si", 0.3333, 0.8333, 0.1072], ["Si", 0.1667, 1.0, 0.1072], ["Si", 0.3333, 0.3333, 0.1072], ["Si", 0.5, 0.6667, 0.1072], ["Si", 0.5, 0.1667, 0.1072], ["Si", 0.6667, 0.5, 0.1072], ["Si", 0.8333, 0.8333, 0.1072], ["Si", 0.6667, 1.0, 0.1072], ["Si", 0.8333, 0.3333, 0.1072], ["Si", 0.0, 0.6667, 0.1072], ["Si", 0.0, 0.1667, 0.1072], ["C", 0.1667, 0.6667, 0.1206], ["C", 0.3333, 0.0, 0.1206], ["C", 0.1667, 0.1667, 0.1206], ["C", 0.3333, 0.5, 0.1206], ["C", 0.5, 0.8333, 0.1206], ["C", 0.5, 0.3333, 0.1206], ["C", 0.6667, 0.6667, 0.1206], ["C", 0.8333, 0.0, 0.1206], ["C", 0.6667, 0.1667, 0.1206], ["C", 0.8333, 0.5, 0.1206], ["C", 0.0, 0.8333, 0.1206], ["C", 0.0, 0.3333, 0.1206], ["Si", 0.1667, 0.6667, 0.1608], ["Si", 0.3333, 0.0, 0.1608], ["Si", 0.1667, 0.1667, 0.1608], ["Si", 0.3333, 0.5, 0.1608], ["Si", 0.5, 0.8333, 0.1608], ["Si", 0.5, 0.3333, 0.1608], ["Si", 0.6667, 0.6667, 0.1608], ["Si", 0.8333, 0.0, 0.1608], ["Si", 0.6667, 0.1667, 0.1608], ["Si", 0.8333, 0.5, 0.1608], ["Si", 0.0, 0.8333, 0.1608], ["Si", 0.0, 0.3333, 0.1608], ["C", 1.0, 0.5, 0.174], ["C", 0.1667, 0.8333, 0.174], ["C", 0.0, 0.0, 0.174], ["C", 0.1667, 0.3333, 0.174], ["C", 0.3333, 0.6667, 0.174], ["C", 0.3333, 0.1667, 0.174], ["C", 0.5, 0.5, 0.174], ["C", 0.6667, 0.8333, 0.174], ["C", 0.5, 1.0, 0.174], ["C", 0.6667, 0.3333, 0.174], ["C", 0.8333, 0.6667, 0.174], ["C", 0.8333, 0.1667, 0.174], ["Si", 1.0, 0.5, 0.2143], ["Si", 0.1667, 0.8333, 0.2143], ["Si", 0.0, 0.0, 0.2143], ["Si", 0.1667, 0.3333, 0.2143], ["Si", 0.3333, 0.6667, 0.2143], ["Si", 0.3333, 0.1667, 0.2143], ["Si", 0.5, 0.5, 0.2143], ["Si", 0.6667, 0.8333, 0.2143], ["Si", 0.5, 1.0, 0.2143], ["Si", 0.6667, 0.3333, 0.2143], ["Si", 0.8333, 0.6667, 0.2143], ["Si", 0.8333, 0.1667, 0.2143], ["C", 0.1667, 0.6667, 0.2278], ["C", 0.3333, 0.0, 0.2278], ["C", 0.1667, 0.1667, 0.2278], ["C", 0.3333, 0.5, 0.2278], ["C", 0.5, 0.8333, 0.2278], ["C", 0.5, 0.3333, 0.2278], ["C", 0.6667, 0.6667, 0.2278], ["C", 0.8333, 0.0, 0.2278], ["C", 0.6667, 0.1667, 0.2278], ["C", 0.8333, 0.5, 0.2278], ["C", 0.0, 0.8333, 0.2278], ["C", 0.0, 0.3333, 0.2278], ["H", 0.1667, 0.6667, 0.2505], ["H", 0.3333, 0.0, 0.2505], ["H", 0.1667, 0.1667, 0.2505], ["H", 0.3333, 0.5, 0.2505], ["H", 0.5, 0.8333, 0.2505], ["H", 0.5, 0.3333, 0.2505], ["H", 0.6667, 0.6667, 0.2505], ["H", 0.8333, 0.0, 0.2505], ["H", 0.6667, 0.1667, 0.2505], ["H", 0.8333, 0.5, 0.2505], ["H", 0.0, 0.8333, 0.2505], ["H", 0.0, 0.3333, 0.2505], ["O", 0.1374, 0.8087, 0.6174], ["Si", 0.996, 0.0129, 0.6527], ["O", 0.293, 0.1273, 0.8829], ["O", 0.1851, 0.8499, 0.8619], ["O", 0.9283, 0.513, 0.7801], ["O", 0.0274, 0.3431, 0.7746], ["O", 0.479, 0.8626, 0.8261], ["O", 0.6346, 0.2981, 0.6186], ["O", 0.3372, 0.6174, 0.7076], ["O", 0.6705, 0.141, 0.8284], ["O", 0.9859, 0.1561, 0.6608], ["O", 0.9696, 0.1539, 0.9175], ["O", 0.6589, 0.9808, 0.7621], ["Si", 0.9952, 0.1611, 0.9508], ["O", 0.4581, 0.6034, 0.828], ["Si", 0.026, 0.8056, 0.8484], ["O", 0.8367, 0.4208, 0.83], ["O", 0.8419, 0.1944, 0.6197], ["Si", 0.4173, 0.4664, 0.849], ["O", 0.3483, 0.4784, 0.6643], ["O", 0.5071, 0.7125, 0.9176], ["Si", 0.1535, 0.8288, 0.9321], ["O", 0.1162, 0.5293, 0.8234], ["O", 0.4944, 0.011, 0.6168], ["Si", 0.9769, 0.436, 0.7557], ["Si", 0.3532, 0.0893, 0.7835], ["Si", 0.6849, 0.8606, 0.6523], ["O", 0.6843, 0.8242, 0.8041], ["O", 0.6585, 0.8296, 0.6186], ["O", 0.9633, 0.2643, 0.8425], ["O", 0.1207, 0.0075, 0.671], ["Si", 0.1275, 0.3871, 0.8317], ["Si", 0.5057, 0.9478, 0.7475], ["O", 0.0603, 0.9947, 0.7258], ["Ca", 0.6172, 0.4277, 0.7927], ["O", 0.5448, 0.5539, 0.7084], ["O", 0.3062, 0.501, 0.7601], ["Si", 0.1591, 0.9738, 0.7026], ["O", 0.7451, 0.7302, 0.9044], ["Si", 0.686, 0.6304, 0.73], ["O", 0.3651, 0.1769, 0.965], ["Si", 0.4987, 0.0196, 0.8331], ["O", 0.8481, 0.1593, 0.965], ["Si", 0.3034, 0.9832, 0.8809], ["O", 0.3853, 0.0457, 0.8156], ["O", 0.3299, 0.0792, 0.7088], ["Si", 0.5101, 0.1786, 0.9526], ["Si", 0.9258, 0.5677, 0.9466], ["O", 0.4984, 0.5289, 0.8804], ["Si", 0.9476, 0.6789, 0.696], ["O", 0.2027, 0.3381, 0.8077], ["Si", 0.8756, 0.6964, 0.9018], ["O", 0.3586, 0.6771, 0.9647], ["O", 0.997, 0.0214, 0.9652], ["Si", 0.4925, 0.15, 0.631], ["O", 0.4872, 0.1227, 0.6643], ["O", 0.0064, 0.7084, 0.8199], ["O", 0.7646, 0.2662, 0.8777], ["O", 0.1183, 0.5652, 0.7402], ["Ca", 0.0856, 0.1294, 0.8757], ["O", 0.945, 0.4546, 0.9665], ["O", 0.4154, 0.256, 0.7807], ["O", 0.3531, 0.1577, 0.6182], ["Si", 0.4906, 0.1162, 0.6987], ["Si", 0.5671, 0.7773, 0.8294], ["O", 0.193, 0.3512, 0.6177], ["Si", 0.45, 0.5963, 0.6883], ["O", 0.9674, 0.6783, 0.6622], ["O", 0.6773, 0.7603, 0.7475], ["O", 0.8553, 0.315, 0.735], ["O", 0.6243, 0.8026, 0.8633], ["O", 0.3321, 0.6341, 0.6182], ["Si", 0.9788, 0.5489, 0.8132], ["O", 0.1363, 0.3056, 0.9646], ["O", 0.5033, 0.5377, 0.9636], ["Si", 0.8437, 0.17, 0.654], ["O", 0.0908, 0.6563, 0.934], ["Si", 0.8096, 0.2705, 0.8454], ["O", 0.8268, 0.7118, 0.7085], ["O", 0.8947, 0.5153, 0.7044], ["O", 0.4812, 0.4966, 0.6167], ["O", 0.177, 0.9955, 0.7769], ["Si", 0.7992, 0.3431, 0.7046], ["Ca", 0.5489, 0.2952, 0.8792], ["O", 0.6504, 0.3215, 0.9672], ["O", 0.1799, 0.8774, 0.9652], ["O", 0.5225, 0.9963, 0.714], ["O", 0.2404, 0.3991, 0.8574], ["O", 0.6997, 0.0154, 0.6602], ["Si", 0.0738, 0.0392, 0.7588], ["O", 0.0182, 0.0085, 0.6186], ["Si", 0.5036, 0.6838, 0.9514], ["O", 0.9117, 0.9767, 0.772], ["Si", 0.9888, 0.6689, 0.6296], ["O", 0.0009, 0.939, 0.8484], ["O", 0.6255, 0.2745, 0.7071], ["O", 0.9056, 0.6751, 0.8695], ["Si", 0.1827, 0.3497, 0.7736], ["O", 0.8468, 0.6666, 0.6159], ["O", 0.6477, 0.8224, 0.9654], ["O", 0.486, 0.3729, 0.8389], ["Si", 0.3378, 0.4916, 0.6305], ["O", 0.8695, 0.6559, 0.9666], ["O", 0.1587, 0.2132, 0.7563], ["Si", 0.7353, 0.8862, 0.771], ["O", 0.0168, 0.8344, 0.9167], ["O", 0.4434, 0.0371, 0.7635], ["Ca", 0.739, 0.1455, 0.9168], ["O", 0.5103, 0.0336, 0.9659], ["O", 0.5499, 0.1906, 0.9202], ["Si", 0.5937, 0.696, 0.8905], ["O", 0.4646, 0.0304, 0.867], ["O", 0.8383, 0.2848, 0.6757], ["O", 0.8391, 0.8732, 0.66], ["O", 0.5546, 0.7408, 0.6706], ["O", 0.8275, 0.5404, 0.9182], ["O", 0.3894, 0.7775, 0.7524], ["O", 0.693, 0.5245, 0.7521], ["Si", 0.2898, 0.6174, 0.7399], ["O", 0.1099, 0.8029, 0.7058], ["O", 0.9934, 0.5253, 0.6183], ["O", 0.2955, 0.9159, 0.913]]}, "definitions": "The barrier for holes is the channel's valence edge less the insulator's, and that for electrons is the insulator's conduction edge less the channel's. By our own rule, the glass's valence edge passes over one filled level for every 20 anions, which in oxides usually puts it 0.2 to 0.7 eV under the highest, and with nitrogen can put it further. Its conduction edge passes over up to as many empty levels that are spread over fewer than ten atoms.", "run_times": ["r²SCAN and HSE06 on the channel's crystal (8 atoms): 8 s on 16 vCPUs (Intel Xeon).", "melt, quench and vibrations of the glass with PET-MAD, 6 runs (116 atoms): 1,632 to 4,626 s each on 4 vCPUs (AMD EPYC, Intel Xeon).", "r²SCAN relaxation of the glass in the DFT code, 6 runs (116 atoms): 121 to 606 s each on 16 vCPUs (AMD EPYC, Intel Xeon).", "levels of the glass in the DFT code, once with HSE06 and twice with dielectric-dependent PBE0, 6 runs (116 atoms): 192 to 542 s each on 16 vCPUs (AMD EPYC, Intel Xeon).", "melt and quench of the insulator on the channel with PET-MAD, 10 runs (290 atoms): 1,148 to 2,183 s each on 16 vCPUs (AMD EPYC, Intel Xeon).", "r²SCAN relaxation of the stack in the DFT code, 10 runs (386 atoms): 177 to 336 s each on 16 vCPUs (AMD EPYC, Intel Xeon)."]}